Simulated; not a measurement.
{"formula": "BaAl4O7", "space_group": "Pmn2_1", "property": "point defect", "of": {"defect": "interstitial O"}, "method": {"name": "r²SCAN supercell at one k-point, searched from several starting structures in PBEsol, relaxed in VASP, given its energies by single points in our DFT code, corrected for its size, and set against HSE06's band edges", "program": "VASP 6.6.1 for the supercells' structures, with our DFT code for their energies, our DFT code for the band edges and the permittivity, and pydefect 0.10.1 for the correction", "known_error": "This sort of defect wasn't checked systematically, but donors' levels deeper than 0.1 eV were 0.4 eV from measured ones on average, and anion vacancies' 0.6 eV; formation energies were 0.5 eV off for Schottky and Frenkel pairs, nearly all in halides, and a like calculation of neutral oxygen vacancies was 0.8 eV off. All those tests but the oxygen vacancies' had VASP's energies for the supercells, and not our DFT code's. The cells weren't relaxed again in our DFT code, which would usually change the energies only slightly. A capture's relaxation and emission peak are more sensitive to that."}, "notes": ["Charges from +2 to −2 were calculated, in a supercell of 96 atoms whose images lie 10.3 Å apart. There, at one mean-value k-point, away from Γ, VASP relaxed 17 defect structures with PBEsol, and then, with r²SCAN, the best at each charge that the defect held. A relaxation stops, often at its first step in the second functional, once it is predicted to gain under 4 meV more in the first or 8 meV in the second, and that gain is counted. One that runs out of steps may have up to 50 meV left. The size correction (after Kumagai and Oba) uses a static permittivity of 9.0 to 12.8 by axis.", "The remaining notes are on the crystal's structure and ground state.", "The gap in r²SCAN is typically 20 to 30% too narrow, by our tests."], "caution": "Some of these results are doubtful; see the notes after them.", "values": {"host_band_gap_eV": 6.06, "stable_charges": [1, 0, -1, -2], "further_charges_may_be_stable": true, "transition_levels": [{"charges": "+1/0", "above_valence_band_eV": 0.99, "below_conduction_band_eV": 5.07}, {"charges": "0/-1", "above_valence_band_eV": 2.56, "below_conduction_band_eV": 3.5}, {"charges": "-1/-2", "above_valence_band_eV": 2.67, "below_conduction_band_eV": 3.38}], "formation_energy_with_fermi_level_at_valence_band_top_eV": {"+1": 1.5, "0": 2.49, "-1": 5.05, "-2": 7.72}, "formation_energy_with_fermi_level_in_mid_gap_eV": 1.66, "growth_for_these_energies": {"favours_the_defect": "most", "chemical_potentials_from_elements_at_0_K_eV": {"O": -1.1}, "in_equilibrium_with": ["the phases into which the crystal would decompose, in its place", "O₂ gas at 1000 K and 1 bar"]}, "opposite_growth": {"chemical_potentials_from_elements_at_0_K_eV": {"O": -5.5}, "in_equilibrium_with": ["the phases into which the crystal would decompose, in its place", "solid Ba₂Al₆O₁₁ (structure by analogy)", "solid Ba₇Al₆₄O₁₀₃ from the Materials Project", "solid BaAl₄ from the Materials Project"], "adds_to_formation_energy_eV": 4.4}, "unpaired_electrons": {"+1": 1, "0": 0, "-1": 1, "-2": 0}, "capture_of_a_carrier": {"charge_before": -1, "captures": "electron", "zero_phonon_line_eV": 3.38, "relaxation_energy_eV": 2.25, "mean_phonon_energy_meV": 73, "huang_rhys_factor": 30.8, "classical_barrier_to_nonradiative_capture_eV": 0.14, "emission_peak_if_radiative_eV": 1.14, "emission_width_at_300_K_eV": 1.01}}, "structure": {"cell": {"a": 12.823, "b": 5.151, "c": 4.902}, "sites": [["Ba", "2a", 0, 0.1774, 0], ["Al", "4b", 0.1188, 0.6794, 0.4802], ["Al", "4b", 0.2495, 0.1781, 0.4708], ["O", "2a", 0, 0.7966, 0.3668], ["O", "4b", 0.1324, 0.735, 0.8288], ["O", "4b", 0.1365, 0.3515, 0.4076], ["O", "4b", 0.2232, 0.8641, 0.3259]], "relaxed_in": "r²SCAN", "starting_structure": "a calculated one from the Alexandria database"}, "ground_state": {"method": "r²SCAN", "program": "our DFT code", "energy_above_hull_meV_per_atom": 38, "magnetic_order": "none"}, "notes_on_the_results": {"notes": ["Aligned by the mean electrostatic potential, HSE06's valence-band top lies 0.82 eV below r²SCAN's, and its conduction-band bottom 0.17 eV above r²SCAN's, whose gap is 5.07 eV with the supercell's settings. Unless it is said below, a deep level stays put while those edges move, so its depth changes by that edge's shift.", "The formation energies and levels are from single points in our DFT code with r²SCAN, at the same k-point, on the structures that VASP relaxed: the perfect cell's and the defect's at charges of +2, +1, 0, −1 and −2. The elements' energies are our DFT code's too, as the chemical potentials are. The structures, the spins, the orbitals that decide which states count and the relaxation that follows a capture are VASP's. So are r²SCAN's own gap and band edges above, and the energy by which the perfect crystal traps a carrier, which therefore compares only roughly with the energies here.", "At a charge of −2, it has 4 Al at 1.88 to 2.58 Å and 1 Ba at 2.76 Å, and one O atom has moved 0.9 Å away from it. At a charge of −1, with one unpaired electron and 90% of the atoms' spin on two O, it has 3 Al at 1.88 to 2.37 Å, 1 O at 2.06 Å and 1 Ba at 2.76 Å, and one O atom has moved 0.8 Å away from it. At a charge of 0, it has 1 O at 1.54 Å. At a charge of +1, with one unpaired electron and 57% of the atoms' spin on one O, it has 1 O at 1.49 Å. At a charge of +2, it has 1 O at 1.50 Å.", "These energies put the crystal 38 meV per atom above its competing phases of other formulas, so it is taken as level with them, which narrows the chemical potentials' range or fixes them. From its element at 0 K, whatever else that would form, it costs 1.10 eV less.", "At a charge of −1 the defect can capture an electron from the conduction-band bottom, which frees 3.38 eV. The atoms then move, by 4.4 amu^½ Å in mass-weighted distance, and give 2.25 eV to phonons, so the emission peaks at 1.14 eV. Of that relaxation, 0.48 eV is the correction for the cell's size, mostly for the ions' polarisation beyond it. The motion and its forces are only those within the cell. By the forces that set off that motion, the phonons' mean energy is 73 meV, and so the Huang–Rhys factor is 31. That makes the band 0.95 eV wide at half its height in the cold, and 1.01 eV at 300 K. The two states' parabolas cross 0.14 eV up, which is the classical barrier to capture without light. Any error in HSE06's gap passes into these energies. Stiff modes rule the phonons' mean energy, so the Huang–Rhys factor is a lower bound. In our tests in GaN, this method's emission peaks were 0.15 to 0.9 eV too low.", "At a charge of +2, but for the move of the valence-band top to HSE06's, holes are bound hardly more deeply than in the perfect crystal, if at all, and may lie on the host. So that charge isn't counted. Whether a charge more positive than +1 is stable isn't known, since that turns on an energy that this method can't give.", "These numbers aren't settled, and are only for information. With the Fermi level at the valence-band top, the formation energy came out at 1.12 eV at a charge of +2. Counted from the valence-band top, the runs put the level (+2/+1) at 0.37 eV.", "O₂ is taken as no richer than at 1000 K and 1 bar, and all else is at 0 K. With the Fermi level less than 2.20 eV below the conduction-band bottom its energy is below zero, so it would form until it had pushed the Fermi level back.", "By this method, the last hole at a charge of +1 is bound hardly more deeply, if at all, than one that traps itself in the perfect crystal, which gains 1.15 eV with its self-interaction avoided. So it may belong or pass to the host, and that charge may not be stable. The charge −1 is stable by only 0.06 eV, which is within this method's error, so it may not be stable at all. Each charge's spin was chosen at a k-point that splits degenerate levels, and in PBEsol unless another came close there, so a higher one may be the true one. Only its likeliest places were calculated, so a lower one may have been missed. Only the nearest neighbours are listed, so longer bonds may be left out. HSE06 often makes so wide a gap too narrow, by a few tenths of an eV or, in the widest, by over 2 eV, so levels may lie further from one edge or both than is given, and one just inside the true gap may be missed. The edges' error also passes into the formation energies of charged states, and of those with a shallow or localised carrier.", "The remaining notes are on the crystal's structure and ground state.", "Another structure of this formula, one built by analogy with a form of SrAl₄O₇, in space group C2/c, lies 21 meV per atom below the crystal."]}, "run_times": {"this_property": ["Our DFT code, r²SCAN single point (24 atoms, 32 k-points): 23 s on 4 vCPUs (AMD EPYC).", "Our DFT code, HSE06 single point (24 atoms, 18 k-points): 61 s on 16 vCPUs (AMD EPYC).", "Our DFT code, r²SCAN single point with band energies (24 atoms, 64 k-points, bands at 4 k-points): 34 s on 4 vCPUs (AMD EPYC).", "Our DFT code, r²SCAN DFPT Γ-point phonons, permittivity and Born charges with their ground state (24 atoms, 32 k-points, further k-points of its own for the field's response): 64 s on 16 vCPUs (AMD EPYC).", "pydefect, finite-size charge corrections, 18 runs: 2 to 4 s each on 4 vCPUs, summing to 48 s.", "Our DFT code, r²SCAN single point, 6 runs (1 k-point): from 32 s (97 atoms) to 67 s (97 atoms, spin-polarised, charged cell) on 4 vCPUs (Intel Xeon), summing to 4.7 min.", "Its runs, timed or not, include those on the perfect crystal, and any on an element, but not those behind its hull of competing phases."]}}